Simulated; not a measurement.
{"material": "amorphous SiO₂/largely crystalline HfO₂ with an oxide layer of 50% Mg and 50% Y", "family": "dipole layers between amorphous silica and largely crystalline hafnia", "design": {"dopant": "Mg", "codopant": "Y", "share": 50}, "added_cations_1e14_per_cm2": {"Mg": 3.63, "Y": 3.63}, "method": "Learned potentials made this structure. NEP89 quenched the two films, and PET-MAD relaxed them, and then, with every mass set to 25 u, melted the middle of the stack at 5000 K, held it at 3200 K for 4.5 ps, cooled it to 1400 K in 9 ps and then to 100 K, and relaxed it. r²SCAN at 500 eV (PAW, Γ point, dipole correction) then relaxed it for up to 12 steps, towards 0.12 eV/Å. Atoms tagged 0 stayed where the potentials put them, and those tagged 2 moved as one body. The undoped stacks' and crystalline oxides' values were calculated beforehand in the DFT code, with the same PAW files. A threshold shift is the vacuum step of a blank, which is the same stack with a layer of HfO₂, less this stack's.", "check_against_measurements": "This method missed its check: for six elements, differences between mean shifts were 0.32 V off, where 0.25 was allowed and predicting no change gives 0.44. That supports a large change's direction, and not its size. The other quantities are unchecked. Measured with Y alone, in other stacks: −0.14 V for 0.1 nm of its oxide, and −0.22 V for 0.7 nm (Zheng et al., IEEE Transactions on Electron Devices, 2022).", "limits": "There is no silicon channel, gate metal or fixed charge, and the layer was put at the interface by hand. The potentials have no explicit long-range electrostatics. PET-MAD's energies favour large dipoles more than r²SCAN's do, so it probably exaggerates differences between layers. The slab's free faces can set its gap. The melt's height is fixed by an assumed volume for each oxide, which the added thickness mostly repeats.", "note": "This is one small glass. Its step scatters from glass to glass by 0.6 to 1.2 V, depending on the layer, so only the mean of many is a prediction. A state's shares are as the DFT code divides it among the atoms, and another division would give other shares.", "zero_of_the_shifts": "The blank only adds HfO₂ to HfO₂, which should shift nothing, yet its vacuum step lies 0.26 ± 0.05 V from that of the stack with no layer, for an unknown cause. So the zero of these shifts is unsure by about that much, and those from the blank were mostly more negative than the measured ones.", "threshold_shift_of_all_cells_V": {"mean": -0.422, "standard_error": 0.072, "cells": 128, "mean_from_the_stack_with_no_layer": -0.158}, "r2SCAN": {"vacuum_step_hafnia_less_silica_eV": 1.071, "slab_gap_eV": 2.971, "highest_filled_state_shares": {"O": 0.94, "Si": 0.0, "Hf": 0.06, "Mg": 0.0, "Y": 0.0}, "lowest_empty_state_shares": {"O": 0.67, "Si": 0.29, "Hf": 0.0, "Mg": 0.01, "Y": 0.03}, "threshold_shift_V": -1.867, "largest_force_left_eV_per_angstrom": 0.118, "dopants": {"Mg": {"effective_coordination_number": 4.18, "oxygen_bond_angstrom": 2.036, "share_of_its_oxygens_on_Si": 0.24, "share_of_its_oxygens_on_Hf": 0.71}, "Y": {"effective_coordination_number": 4.88, "oxygen_bond_angstrom": 2.219, "share_of_its_oxygens_on_Si": 0.35, "share_of_its_oxygens_on_Hf": 0.59}}, "Si_O_Si_bridges": 44, "oxygens_on_one_Si": 9, "O_O_bonds": 0}, "structure_from_the_learned_potentials": {"cell_angstrom": [10.5, 10.5, 28.0], "elements": "O Si O O Si O O O Si O O O Si Si O O Si O O Si Si Si O O O O O O O Si Si O O Si O Si Si O Si O O O O O O O Si O O Si O Si O Si O Si O O O Si O O O Si O O Si Si O O O O O O Hf O O Hf O Hf O Hf O O Hf O O O O O O Hf O O Hf Hf O O Hf O Hf O O O O O O Hf Hf Hf O Hf O Hf Hf O Hf O O O O Hf O O O Hf Hf O O Hf O O O Hf O O Hf O O O Hf O O O O O O Mg Y O O O O O Y Mg O Y Mg O Y Mg", "tags": "111010011110011110000000011011011100110100001000111110100110100100001011222122221211212122112121111122112111112221121122112212211222121112221221111111111111111111", "positions_angstrom": [[9.69, 6.838, 11.739], [9.619, 9.713, 11.945], [6.038, 6.298, 8.981], [5.727, 4.44, 7.338], [4.223, 7.58, 11.944], [9.86, 3.636, 5.939], [4.069, 10.345, 7.677], [7.432, 8.029, 10.421], [0.958, 3.384, 11.148], [6.905, 4.166, 9.898], [3.11, 8.394, 12.735], [3.89, 1.062, 5.335], [5.192, 7.603, 6.123], [6.119, 1.39, 10.798], [0.739, 4.769, 10.073], [3.214, 5.735, 9.106], [1.622, 5.981, 9.334], [2.062, 2.992, 5.687], [9.553, 6.292, 6.097], [6.739, 4.906, 8.496], [4.602, 10.347, 6.132], [10.162, 10.208, 6.564], [0.714, 2.523, 7.875], [4.682, 3.587, 5.25], [3.867, 2.398, 7.593], [0.448, 8.875, 12.427], [2.623, 3.374, 10.915], [0.279, 1.008, 5.767], [8.846, 1.821, 9.489], [8.502, 8.69, 9.365], [3.622, 2.554, 5.974], [1.456, 7.182, 10.454], [4.953, 2.319, 11.491], [6.867, 8.903, 11.687], [6.201, 0.14, 6.299], [4.479, 6.776, 8.966], [0.727, 7.258, 11.922], [9.62, 3.469, 11.389], [4.22, 1.172, 8.619], [3.278, 1.026, 9.893], [7.399, 4.626, 5.362], [4.439, 8.884, 5.425], [8.222, 4.952, 7.81], [5.248, 6.187, 5.328], [5.746, 1.37, 9.22], [1.017, 6.368, 7.804], [5.783, 4.693, 5.746], [9.318, 7.638, 8.432], [1.032, 3.276, 12.822], [4.164, 5.373, 13.858], [2.804, 1.148, 12.448], [3.34, 1.971, 11.224], [9.534, 0.818, 12.1], [8.778, 4.847, 6.263], [6.284, 10.337, 11.249], [7.301, 9.563, 6.802], [8.658, 9.953, 6.023], [9.44, 4.861, 14.391], [1.281, 6.455, 13.198], [10.303, 7.266, 7.188], [7.374, 2.144, 11.513], [10.142, 0.188, 8.118], [4.367, 7.405, 7.493], [8.956, 2.014, 11.125], [7.586, 9.566, 8.405], [0.325, 8.695, 6.534], [10.347, 1.604, 8.886], [0.586, 2.57, 6.259], [4.842, 2.278, 17.589], [6.732, 8.081, 6.4], [9.514, 9.479, 10.34], [4.353, 7.73, 10.308], [8.824, 9.454, 20.735], [5.325, 6.731, 20.934], [1.826, 8.205, 22.32], [7.425, 8.149, 18.332], [3.567, 1.809, 22.744], [0.072, 0.368, 21.214], [5.318, 4.201, 20.738], [0.072, 5.617, 21.221], [4.084, 6.645, 14.865], [5.327, 8.204, 22.325], [3.819, 5.217, 19.034], [5.451, 4.388, 13.883], [7.073, 0.367, 21.221], [3.631, 10.178, 18.784], [7.071, 1.806, 22.749], [10.281, 8.467, 18.131], [0.075, 9.5, 22.687], [1.823, 6.73, 20.932], [0.309, 7.753, 15.39], [8.964, 4.164, 18.599], [1.822, 1.481, 20.928], [8.839, 0.405, 17.093], [8.819, 2.953, 22.325], [1.654, 9.453, 18.606], [5.686, 10.344, 16.658], [7.495, 5.509, 12.299], [0.007, 1.697, 17.29], [5.496, 4.906, 16.857], [1.819, 2.953, 22.321], [7.078, 9.5, 22.697], [8.864, 2.917, 16.88], [1.732, 0.499, 17.201], [3.574, 7.061, 22.744], [6.762, 2.409, 15.494], [2.058, 7.621, 17.895], [5.398, 3.957, 18.684], [0.172, 6.7, 17.307], [1.754, 8.719, 14.419], [0.071, 1.806, 22.745], [3.573, 5.618, 21.219], [8.824, 6.731, 20.933], [3.801, 0.613, 16.88], [1.926, 1.747, 14.139], [8.822, 1.484, 20.932], [0.939, 4.677, 14.549], [1.437, 5.416, 16.336], [3.577, 9.503, 22.696], [0.076, 7.058, 22.748], [0.752, 2.787, 15.489], [8.732, 9.598, 18.666], [5.33, 9.451, 20.739], [5.323, 1.48, 20.935], [0.029, 2.919, 18.74], [8.826, 8.204, 22.322], [7.072, 5.616, 21.222], [10.384, 5.644, 19.04], [7.098, 7.252, 15.344], [3.572, 0.367, 21.218], [7.062, 4.249, 22.699], [1.829, 9.452, 20.734], [1.045, 0.037, 14.39], [5.319, 2.955, 22.324], [7.008, 0.196, 19.066], [0.046, 0.232, 19.119], [7.082, 1.518, 17.253], [8.813, 4.203, 20.741], [7.076, 7.057, 22.75], [1.819, 4.202, 20.738], [6.903, 6.538, 17.292], [0.064, 4.249, 22.695], [3.568, 4.252, 22.696], [7.185, 2.901, 18.725], [7.0, 5.4, 19.053], [3.582, 1.793, 15.236], [8.786, 5.673, 17.012], [6.068, 4.219, 11.992], [5.279, 8.524, 15.305], [2.974, 4.36, 14.272], [0.648, 1.915, 10.299], [3.255, 9.365, 15.608], [8.224, 9.084, 12.642], [4.235, 5.969, 12.285], [3.467, 6.165, 17.143], [5.57, 9.214, 18.684], [5.107, 7.667, 17.315], [8.716, 5.317, 10.626], [8.203, 3.674, 15.284], [5.721, 8.155, 12.549], [8.529, 6.684, 13.803], [5.017, 3.224, 15.469]]}, "structure_after_r2SCAN": {"cell_angstrom": [10.5, 10.5, 28.0], "elements": "O Si O O Si O O O Si O O O Si Si O O Si O O Si Si Si O O O O O O O Si Si O O Si O Si Si O Si O O O O O O O Si O O Si O Si O Si O Si O O O Si O O O Si O O Si Si O O O O O O Hf O O Hf O Hf O Hf O O Hf O O O O O O Hf O O Hf Hf O O Hf O Hf O O O O O O Hf Hf Hf O Hf O Hf Hf O Hf O O O O Hf O O O Hf Hf O O Hf O O O Hf O O Hf O O O Hf O O O O O O Mg Y O O O O O Y Mg O Y Mg O Y Mg", "tags": "111010011110011110000000011011011100110100001000111110100110100100001011222122221211212122112121111122112111112221121122112212211222121112221221111111111111111111", "positions_angstrom": [[9.727, 6.941, 11.635], [9.626, 9.751, 11.913], [6.038, 6.298, 8.968], [5.727, 4.44, 7.338], [4.209, 7.643, 11.857], [9.86, 3.636, 5.939], [4.069, 10.345, 7.677], [7.443, 8.007, 10.411], [0.981, 3.374, 11.088], [6.897, 4.176, 9.898], [3.067, 8.45, 12.601], [3.89, 1.062, 5.335], [5.192, 7.603, 6.123], [6.133, 1.398, 10.778], [0.786, 4.775, 10.046], [3.238, 5.716, 9.085], [1.649, 5.98, 9.309], [2.062, 2.992, 5.687], [9.553, 6.292, 6.097], [6.739, 4.906, 8.496], [4.602, 10.347, 6.132], [10.162, 10.208, 6.564], [0.714, 2.523, 7.875], [4.682, 3.587, 5.25], [3.867, 2.398, 7.593], [0.489, 8.934, 12.309], [2.645, 3.34, 10.851], [0.279, 1.008, 5.767], [8.844, 1.847, 9.464], [8.501, 8.687, 9.366], [3.622, 2.554, 5.974], [1.49, 7.235, 10.346], [4.94, 2.262, 11.484], [6.897, 8.906, 11.666], [6.201, 0.14, 6.299], [4.479, 6.776, 8.966], [0.771, 7.322, 11.813], [9.646, 3.492, 11.324], [4.22, 1.172, 8.619], [3.271, 0.989, 9.868], [7.399, 4.626, 5.362], [4.439, 8.884, 5.425], [8.222, 4.952, 7.81], [5.248, 6.187, 5.328], [5.748, 1.396, 9.196], [1.017, 6.368, 7.804], [5.783, 4.693, 5.746], [9.318, 7.638, 8.432], [1.057, 3.226, 12.743], [4.187, 5.424, 13.699], [2.759, 1.081, 12.379], [3.334, 1.932, 11.2], [9.51, 0.855, 12.076], [8.778, 4.847, 6.263], [6.373, 10.349, 11.183], [7.301, 9.563, 6.802], [8.658, 9.953, 6.023], [9.498, 4.844, 14.17], [1.319, 6.486, 13.064], [10.303, 7.266, 7.188], [7.367, 2.2, 11.486], [10.142, 0.188, 8.118], [4.367, 7.405, 7.493], [8.947, 2.053, 11.103], [7.586, 9.566, 8.405], [0.325, 8.695, 6.534], [10.347, 1.604, 8.886], [0.586, 2.57, 6.259], [4.838, 2.332, 17.355], [6.732, 8.081, 6.4], [9.484, 9.534, 10.31], [4.353, 7.807, 10.227], [8.83, 9.493, 20.488], [5.331, 6.77, 20.687], [1.832, 8.244, 22.073], [7.445, 8.176, 18.124], [3.573, 1.849, 22.496], [0.078, 0.408, 20.966], [5.324, 4.241, 20.49], [0.078, 5.657, 20.974], [4.106, 6.718, 14.669], [5.333, 8.244, 22.077], [3.824, 5.261, 18.784], [5.468, 4.439, 13.723], [7.079, 0.406, 20.974], [3.639, 10.217, 18.56], [7.077, 1.846, 22.502], [10.291, 8.538, 17.86], [0.081, 9.54, 22.44], [1.829, 6.77, 20.685], [0.122, 7.725, 15.101], [8.943, 4.196, 18.357], [1.828, 1.52, 20.681], [8.833, 0.435, 16.845], [8.825, 2.993, 22.078], [1.656, 9.512, 18.374], [5.694, 10.397, 16.423], [7.552, 5.585, 12.289], [-0.003, 1.728, 17.115], [5.508, 4.956, 16.619], [1.825, 2.992, 22.074], [7.084, 9.54, 22.45], [8.87, 2.95, 16.639], [1.75, 0.566, 16.97], [3.58, 7.1, 22.496], [6.761, 2.428, 15.238], [2.047, 7.703, 17.599], [5.402, 4.008, 18.453], [0.15, 6.741, 17.119], [1.722, 8.702, 14.294], [0.077, 1.845, 22.498], [3.579, 5.657, 20.972], [8.83, 6.77, 20.686], [3.82, 0.664, 16.699], [1.879, 1.676, 14.064], [8.828, 1.523, 20.684], [0.975, 4.66, 14.421], [1.445, 5.5, 16.147], [3.583, 9.542, 22.448], [0.082, 7.098, 22.501], [0.8, 2.818, 15.375], [8.73, 9.639, 18.433], [5.336, 9.491, 20.492], [5.329, 1.519, 20.688], [0.005, 2.97, 18.542], [8.832, 8.244, 22.074], [7.078, 5.656, 20.975], [10.358, 5.693, 18.787], [7.123, 7.369, 15.159], [3.578, 0.406, 20.971], [7.068, 4.288, 22.451], [1.835, 9.491, 20.487], [0.943, -0.012, 14.29], [5.325, 2.994, 22.076], [7.01, 0.241, 18.805], [0.044, 0.288, 18.861], [7.093, 1.549, 17.01], [8.819, 4.243, 20.493], [7.083, 7.096, 22.502], [1.825, 4.241, 20.491], [6.894, 6.591, 17.07], [0.071, 4.288, 22.447], [3.574, 4.291, 22.448], [7.182, 2.941, 18.47], [7.009, 5.437, 18.803], [3.593, 1.805, 15.028], [8.772, 5.714, 16.718], [6.146, 4.269, 11.914], [5.297, 8.604, 15.096], [3.006, 4.419, 14.129], [0.661, 1.89, 10.274], [3.239, 9.392, 15.411], [8.249, 9.1, 12.619], [4.234, 6.026, 12.131], [3.476, 6.225, 16.924], [5.584, 9.248, 18.467], [5.117, 7.722, 17.103], [8.722, 5.384, 10.655], [8.178, 3.744, 15.066], [5.686, 8.228, 12.487], [8.736, 6.812, 13.86], [5.011, 3.243, 15.272]]}, "run_times": ["melt and quench of 2 cells with the learned potential PET-MAD, 64 runs (162 atoms): 3,751 to 5,517 s each on 4 vCPUs (AMD EPYC).", "r²SCAN relaxation, 128 runs (162 atoms): 134 to 1,151 s each on 16 vCPUs (AMD EPYC, Intel Xeon).", "HSE06 single point, 4 runs (162 atoms): 426 to 586 s each on 16 vCPUs (AMD EPYC)."]}